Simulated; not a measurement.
{"formula": "YCoAl11", "space_group": "C2/m", "property": "plasma frequency and Fermi velocity", "method": {"name": "r²SCAN", "program": "The DFT code and BoltzTraP2 26.3.1", "known_error": "In our tests on 28 metals, its plasma frequencies missed the measured ones by 13% in the median and were mostly too high, most of all in the magnets Fe and FeSn, at 1.7 and 2.6 times the measured."}, "notes": ["BoltzTraP2 interpolated the bands from 5863 irreducible k-points. The sums over the Fermi surface are at 300 K, without spin–orbit coupling. The plasma frequency is Drude's, unscreened. All electrons are taken to have one mean free path λ, which isn't calculated. Correlations that make electrons heavier are left out.", "The remaining notes are on the crystal's structure and ground state.", "r²SCAN puts the magnetic metals Cr, Fe and Co too low in energy beside many of their compounds, so one that has been made can seem unstable, most of all where that element is among its competing phases."], "structure": {"cell": {"a": 5.105, "b": 12.491, "c": 7.055, "beta": 109.68}, "sites": [["Y", "2a", 0, 0, 0], ["Co", "2d", 0, 0.5, 0.5], ["Al", "2c", 0, 0, 0.5], ["Al", "4e", 0.25, 0.25, 0], ["Al", "8j", 0.1064, 0.3926, 0.2306], ["Al", "8j", 0.1881, 0.1727, 0.3605]], "relaxed_in": "r²SCAN", "starting_structure": "a calculated one from the Alexandria database"}, "values": {"plasma_frequency_eV": 5.38, "rms_fermi_velocity_1e5_m_per_s": 6.57, "resistivity_times_mean_free_path_1e-16_ohm_m2": 12.2, "lowest_plasma_frequency_eV": 4.27, "highest_plasma_frequency_eV": 6.46, "resistivity_times_mean_free_path_along_best_axis_1e-16_ohm_m2": 8.8, "resistivity_times_mean_free_path_along_worst_axis_1e-16_ohm_m2": 17.3}, "ground_state": {"method": "r²SCAN", "program": "dft", "energy_above_hull_meV_per_atom": 74, "magnetic_order": "none"}, "notes_on_the_results": {"notes": ["The plasma frequency is 6.46 eV at 10° from the normal to the ab plane, 5.18 at 10° from a and 4.27 along b, with a root mean square of 5.38. On their own k-mesh, these sums have 0.42 states per eV and atom at the Fermi level.", "The resistivity times λ is 8.80 × 10⁻¹⁶ Ω m² at 12° from the normal to the ab plane, 13.6 at 12° from a and 17.3 along b, with a harmonic mean of 12.2."]}, "run_times": {"this_property": ["r²SCAN single point with band energies, 13 runs (13 atoms, 240 k-points): from 9 s (bands at 114 k-points) to 27 s (bands at 1,466 k-points) on 16 vCPUs (AMD EPYC), summing to 3.4 min.", "BoltzTraP2, band interpolation and Boltzmann transport, 4 runs (13 atoms): from 7 s (7 bands, 114 irreducible k-points) to 25 s (8 bands, 2,051 irreducible k-points) on 4 vCPUs (AMD EPYC), summing to 49 s.", "BoltzTraP2, band interpolation and Boltzmann transport (13 atoms, 8 bands, 5,863 irreducible k-points): 74 s on 32 vCPUs (AMD EPYC).", "Together these used 97 vCPU-minutes."]}}